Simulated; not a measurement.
{"formula": "PbO", "space_group": "P4/nmm", "property": "barrier to an ion's migration", "of": {"ion": "Pb", "charge": 2, "mechanism": "vacancy", "path": "the easiest"}, "method": {"name": "r²SCAN+rVV10 in a supercell, on paths from nudged elastic bands in the learned potential PET-OMat", "program": "The DFT code, with UPET 0.3.1 and ASE 3.30 for the paths", "known_error": "For doubly charged ions in crystals without moments we have compared only four barriers with measurements, which plain r²SCAN missed by 0.1 to 0.3 eV, three of them too low."}, "notes": ["The barrier is the least energy, above the lowest form of one isolated vacancy, at which the hops that were found join into an endless path. The energy to make the vacancy, its binding to other defects, and zero-point motion are left out.", "The potential's own values and the size corrections come from structures that the learned potential PET-OMat relaxed and DFT didn't. The potential was trained on PBE, and has no notion of charge.", "Each energy has its own size correction, for the strain between the defect and its periodic copies, which the potential finds in a cell of 320 atoms. By a sum over point charges, the charge's interaction with its copies makes the barrier too high by about 0.7 eV divided by the static permittivity, which wasn't calculated.", "Within one search, any second potential only recalculates the energies, with no atom moved, and its figures aren't given here.", "The search follows a limited number of forms and hops, and can miss a lower path.", "Fixed settings of the search for hops, unless a run says otherwise: BFGS relaxes the defect's forms to 0.015 eV/Å or for 150 steps, whichever comes first. A band starts with 5 to 9 images between its ends, and has springs of 1 eV/Å² and the improved tangent. FIRE moves it to 0.3 eV/Å or for 25 steps, and then, with its top image climbing and looser limits for the others, to 0.04 eV/Å or for 80 steps. A band that passes a resting place is split there. A top image that hasn't settled is then moved on its own, by BFGS. A hop is given up if its ends relax to other places, if over 0.12 eV/Å is left on its top image, or if an atom jumps over 2.2 Å between images. In a larger cell BFGS relaxes each form and saddle to 0.01 eV/Å or for 110 steps, with a saddle kept from moving along its band. Any band still running 120 minutes into the search is stopped, and so is any relaxation at 180 minutes.", "Fixed settings of DFT's correction of a hop: it takes up to 10 quasi-Newton steps, which start from the potential's force constants and move no atom over 0.2 Å. They end once the next is predicted to change the energy by under 0.02 eV, or 0.06 after the last that is allowed, and that change is added. A saddle whose first forces reach 0.15 eV/Å (rms) is also tested by a step off it, if any step is left.", "The values leave out spin–orbit coupling.", "The remaining notes are on the crystal's structure and ground state.", "The gap in r²SCAN+rVV10 is typically 20 to 30% too narrow, by our tests."], "values": {"barrier_eV": 1.09, "path_crosses_the_crystal": "in the ab plane", "hops_calculated_in_DFT": [{"between": "two Pb sites", "length_Å": 3.98, "direction": "along a", "saddle_above_the_lowest_form_eV": 1.09}], "neighbours_of_the_moving_ion": {"at_the_limiting_saddle": "3 O at 2.13 to 2.40 Å and 3 Pb at 3.09 to 3.53 Å", "nearest_other_atom_there": "O at 3.21 Å", "nearest_O_when_it_is_on_its_lattice_site": "4 at 2.32 Å"}, "size_correction_in_the_barrier_eV": -0.12, "by_the_learned_potential_alone": {"barrier_eV": 0.86, "energies_along_the_limiting_hop_without_size_correction_eV": [0.0, 0.04, 0.17, 0.68, 0.98, 0.66, 0.14, 0.03, 0.0], "limiting_hop_bows_by_Å": 0.5}}, "structure": {"origin_choice": 2, "cell": {"a": 3.979, "c": 5.012}, "sites": [["Pb", "2c", 0.25, 0.25, 0.2363], ["O", "2a", 0.75, 0.25, 0]], "relaxed_in": "r²SCAN+rVV10", "starting_structure": "a measured one from the Crystallography Open Database"}, "ground_state": {"method": "r²SCAN+rVV10", "program": "dft", "energy_above_hull_meV_per_atom": 0, "magnetic_order": "none"}, "notes_on_the_results": {"notes": ["The supercell has 64 atoms and repeats every 11.3 Å, with the crystal's lattice held. The vacancy is made by removing Pb²⁺, against a uniform background charge, so no polaron goes with it. PET-MAD was tried first, but didn't reach the saddle of a hop that might decide the barrier.", "On the potential's vacancy and saddle, r²SCAN+rVV10 found forces of 0.09 eV/Å (rms). Relaxing them in r²SCAN+rVV10 moved atoms by up to 0.10 Å. That took 1 step for the vacancy and 1 step for the saddle.", "Joining hops into one network in all three directions takes 2.09 eV without a size correction, by a calculation that rests partly on structures which only the potential relaxed."]}, "run_times": {"this_property": ["The learned potential PET-MAD, relaxations and nudged elastic bands for a vacancy's hops (63 atoms, at least 3 paths, minima and saddles relaxed again with 319 atoms): 9.0 min on 16 vCPUs (AMD EPYC).", "The learned potential PET-OMat, relaxations and nudged elastic bands for a vacancy's hops (63 atoms, at least 4 paths, minima and saddles relaxed again with 319 atoms): 3.9 min on 16 vCPUs (Intel Xeon).", "The learned potential PET-OMat, finite-difference Hessian to precondition DFT's steps, 2 runs (63 atoms): 34 to 36 s each on 4 vCPUs (AMD EPYC).", "r²SCAN+rVV10 single point, 4 runs (63 atoms, 1 k-point, charged cell): 22 to 26 s each on 4 vCPUs (AMD EPYC), summing to 95 s.", "Together these used 3.6 vCPU-hours."]}}